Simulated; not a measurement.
{"formula": "CsRbBeI4", "space_group": "P2_1/m", "property": "effective masses", "method": {"name": "r²SCAN+rVV10 without spin–orbit coupling or phonons, as the bare bands' conductivity masses, averaged over each edge's carriers at 300 K", "program": "The DFT code and BoltzTraP2 26.3.1", "known_error": "In our tests against HSE06 with spin–orbit coupling, r²SCAN's mean masses were 8% off for the electrons of 12 semiconductors and 13% off for the holes of nine, which were mostly too light."}, "notes": ["A carrier's mass is the harmonic mean over directions.", "The distance to the next band is the least at one k-point, among the states within 0.1 eV of the edge.", "Spin–orbit coupling on its heavy atoms can change the masses markedly.", "The remaining notes are on the crystal's structure and ground state.", "The gap of a halide in r²SCAN+rVV10 is typically 25 to 35% too narrow, by our tests.", "With spin–orbit coupling a gap in r²SCAN+rVV10 is usually too narrow, so it needn't be nearer the real one than the gap without."], "structure": {"cell": {"a": 7.293, "b": 7.912, "c": 10.675, "beta": 110.71}, "sites": [["Cs", "2e", 0.1567, 0.25, 0.3972], ["Rb", "2e", 0.3046, 0.25, 0.9696], ["Be", "2e", 0.6651, 0.25, 0.7779], ["I", "2e", 0.8379, 0.25, 0.0223], ["I", "2e", 0.8934, 0.25, 0.66], ["I", "4f", 0.4615, 0.0008, 0.7196]], "relaxed_in": "r²SCAN+rVV10", "starting_structure": "a calculated one from the Alexandria database"}, "values": {"electron_mass_mₑ": 0.38, "electron_masses_by_direction_mₑ": {"along [10−1]": 0.33, "along b": 0.39, "at 24° from [101]": 0.41}, "electron_density_of_states_mass_mₑ": 0.36, "effective_density_of_conduction_states_at_300_K_per_cm3": 5.5e+18, "conduction_bottom_at": "Γ", "distance_to_the_next_conduction_band_eV": 0.19, "hole_mass_mₑ": 1.2, "hole_masses_by_direction_mₑ": {"along b": 0.4, "at 4° from the normal to the bc plane": 28, "at 4° from c": 33}, "hole_density_of_states_mass_mₑ": 4.5, "effective_density_of_valence_states_at_300_K_per_cm3": 2.4e+20, "valence_top_at": "Γ", "distance_to_the_next_valence_band_eV": 0.01}, "ground_state": {"method": "r²SCAN+rVV10", "program": "dft", "energy_above_hull_meV_per_atom": 0, "magnetic_order": "none"}, "run_times": {"this_property": ["r²SCAN+rVV10 single point with band energies, 6 runs (14 atoms, 24 k-points): from 16 s (bands at 35 k-points) to 47 s (bands at 320 k-points) on 16 vCPUs (Intel Xeon), summing to 3.5 min.", "BoltzTraP2, band interpolation and Boltzmann transport (14 atoms, 11 bands, 734 irreducible k-points): 19 s on 4 vCPUs (AMD EPYC).", "Together these used 58 vCPU-minutes."]}}